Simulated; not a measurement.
{"formula": "Lu6Ge4O17", "space_group": "P2/c", "property": "point defect", "of": {"defect": "O vacancy", "site": ["O", "2e", 0, 0.5296, 0.25]}, "method": {"name": "r²SCAN supercell at one k-point, searched from several starting structures in PBEsol, corrected for its size, and set against HSE06's band edges", "program": "VASP 6.6.1, with our DFT code for the band edges and the permittivity, and pydefect 0.10.1 for the correction", "known_error": "Seven anion vacancies' levels were 0.6 eV from measured ones on average; formation energies were 0.5 eV off for Schottky and Frenkel pairs, nearly all in halides, and a like calculation of neutral oxygen vacancies was 0.8 eV off."}, "notes": ["The remaining notes are on the crystal's structure and ground state.", "The gap in r²SCAN is typically 20 to 30% too narrow, by our tests."], "caution": "Some of these results are doubtful; see the notes after them.", "structure": {"cell": {"a": 10.89, "b": 6.868, "c": 10.528, "beta": 111.58}, "sites": [["Lu", "4g", 0.073, 0.1617, 0.4266], ["Lu", "4g", 0.3304, 0.4053, 0.6946], ["Lu", "4g", 0.4515, 0.2533, 0.0256], ["Ge", "4g", 0.117, 0.3613, 0.8967], ["Ge", "4g", 0.2764, 0.0761, 0.229], ["O", "2e", 0, 0.5296, 0.25], ["O", "4g", 0.0549, 0.1558, 0.9488], ["O", "4g", 0.1286, 0.1426, 0.2482], ["O", "4g", 0.1461, 0.4477, 0.5128], ["O", "4g", 0.2573, 0.1122, 0.6119], ["O", "4g", 0.2597, 0.3239, 0.8623], ["O", "4g", 0.344, 0.2764, 0.1722], ["O", "4g", 0.4005, 0.0222, 0.3872], ["O", "4g", 0.4855, 0.4229, 0.6126]], "relaxed_in": "r²SCAN", "starting_structure": "a measured one from the Crystallography Open Database"}, "values": {"host_band_gap_eV": 5.38, "stable_charges": [2, 0], "further_charges_may_be_stable": true, "transition_levels": [{"charges": "+2/0", "above_valence_band_eV": 2.04, "below_conduction_band_eV": 3.34}], "formation_energy_with_fermi_level_at_valence_band_top_eV": {"+2": -3.72, "+1": -0.86, "0": 0.36}, "formation_energy_with_fermi_level_in_mid_gap_eV": 0.36, "growth_for_these_energies": {"favours_the_defect": "most", "chemical_potentials_from_elements_at_0_K_eV": {"O": -2.97}, "in_equilibrium_with": ["the phases into which the crystal would decompose, in its place", "elemental Ge", "solid Lu₂O₃ from the Materials Project", "solid Lu₂Ge₂O₇ (structure by analogy)"]}, "opposite_growth": {"chemical_potentials_from_elements_at_0_K_eV": {"O": -1.1}, "in_equilibrium_with": ["the phases into which the crystal would decompose, in its place", "O₂ gas at 1000 K and 1 bar"], "adds_to_formation_energy_eV": 1.87}}, "ground_state": {"method": "r²SCAN", "program": "our DFT code", "energy_above_hull_meV_per_atom": 14, "magnetic_order": "none"}, "notes_on_the_results": {"notes": ["Charges from +2 to 0 were calculated, in a supercell of 108 atoms whose images lie 12.0 Å apart. There, at one mean-value k-point, away from Γ, VASP relaxed nine defect structures with PBEsol, and then, with r²SCAN, the best at each charge that the defect held. A relaxation stops, often at its first step in the second functional, once it is predicted to gain under 4 meV more in the first or 8 meV in the second, and that gain is counted. One that runs out of steps may have up to 50 meV left. The size correction (after Kumagai and Oba) uses a static permittivity of 9.1 to 12.0 by axis. Of three sites it is on the one that is lowest at a charge of +2, by 0.25 and 0.38 eV in PBEsol. Its other charges were started only there, and on another site its levels may differ. Of the nine sites that O has, only three were calculated.", "Aligned by the mean electrostatic potential, HSE06's valence-band top lies 0.88 eV below r²SCAN's, and its conduction-band bottom 0.36 eV above r²SCAN's, whose gap is 4.14 eV with the supercell's settings. Unless it is said below, a deep level stays put while those edges move, so its depth changes by that edge's shift.", "The level (+2/0) takes more than one electron at once (negative U), and there the charge +1 lies 0.82 eV higher.", "At a charge of +2, its 2 nearest Ge (at first 1.77 Å away) move about 0.7 Å outwards. At a charge of 0, its 2 nearest Ge (at first 1.77 Å away) move about 0.3 Å inwards.", "These energies put the crystal 14 meV per atom above its competing phases of other formulas, which is within the functional's error, so it is taken as level with them, which narrows the chemical potentials' range or fixes them.", "No run was made at a negative charge, since the search stops where PBEsol shows no level of the defect's own for more electrons, so such a state isn't ruled out.", "O₂ is taken as no richer than at 1000 K and 1 bar, and all else is at 0 K. With the Fermi level less than 1.86 eV above the valence-band top its energy is below zero, so it would form until it had pushed the Fermi level back.", "HSE06 often makes so wide a gap too narrow, by a few tenths of an eV or, in the widest, by over 2 eV, so levels may lie further from one edge or both than is given, and one just inside the true gap may be missed. The edges' error also passes into the formation energies of charged states, and of those with a shallow or localised carrier."]}, "run_times": {"this_property": ["Our DFT code, r²SCAN single point (54 atoms, 18 k-points): 12 s on 16 vCPUs (AMD EPYC).", "Our DFT code, HSE06 single point with band energies (54 atoms, 12 k-points, bands at 2 k-points): 5.2 min on 32 vCPUs (AMD EPYC).", "Our DFT code, r²SCAN single point with band energies (54 atoms, 45 k-points, bands at 4 k-points): 24 s on 16 vCPUs (AMD EPYC).", "Our DFT code, r²SCAN DFPT Γ-point phonons, permittivity and Born charges with their ground state (54 atoms, 18 k-points, further k-points of its own for the field's response): 8.8 min on 16 vCPUs (AMD EPYC).", "pydefect, finite-size charge corrections, 8 runs: 2 to 3 s each on 4 vCPUs (AMD EPYC), summing to 22 s.", "Its runs, timed or not, include those on the perfect crystal, and any on an element, but not those behind its hull of competing phases."]}}